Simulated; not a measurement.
{"material": "Mo on N-terminated diamond(111)", "family": "contacts to diamond", "design": {"semiconductor": "diamond", "face": "(111)", "contact": "Mo", "termination": "N"}, "name": "Mo on N-terminated diamond(111)", "semiconductor": "diamond", "semiconductor_face": "(111)", "contact": "Mo", "contact_structure": "bcc", "contact_space_group": "Im-3m", "spin": "none, so any magnetic order is left out", "terminating_element": "N", "segregated_element": null, "method": "Periodic cells of alternating semiconductor and contact, each with two interfaces and its own orientation of the contact, which takes the strain. The learned potential PET-MAD chose each cell's endings and arrangement. Our DFT code then relaxed all but the semiconductor's middle in r²SCAN (PAW, 480 eV). A barrier joins r²SCAN's Fermi level to the bulk's HSE06 band edges through the electrostatic potential in that middle, with spin–orbit coupling in the valence edge. It and the interface energy are means of the cell's two interfaces. The interface energy is against the bulk semiconductor and the strained contact, whose strain energy is the learned potential's, at the chemical potentials given, which are in the middle of any range that is left free, and against the pure element for any added atoms. That with no reservoir has each cell at the potentials that favour it least, of those that the two crystals allow. A relaxation has settled once its forces are under 0.12 eV/Å and the next step promises under 0.03 eV, or once they are under 0.35 eV/Å and two steps have gained under 0.03 eV.", "check_against_measurements": {"summary": "This method failed its comparison with measurements on such contacts. Against published hole barriers of 38 contacts on bare or terminated diamond, it was 0.62 eV off (root mean square), and 0.31 eV too high on average. The difference between two contacts or terminations was 0.66 eV off, which ties with the 0.67 eV of predicting none. Compounds and interface energies are unchecked. That comparison came before terminated faces were made to keep their order, and a rerun of most of those cases was no better. The calculated gap is 5.30 eV, against a measured 5.47 (as quoted by Baumann and Nemanich, Journal of Applied Physics 83, 2072, 1998). So these values are this method's, and aren't known to be a real contact's.", "properties": {}}, "notes": ["with one cell, the barrier is that of the arrangement found, and another search could give a different one", "every interface is clean and at 0 K; the search lets the outer 3 to 4 Å of each crystal mix, which for a reactive metal can take up most or all of the contact, as that may be only 11 Å thick", "the search is short and can miss the lowest arrangement, and the barriers have no image lowering or band bending", "the k-mesh is shifted to leave out the zone's centre, so states at a band's very edge aren't sampled; a negative barrier means that the Fermi level lies in the band, and its size is rough", "VASP supplied the band edges' small steps from the k-mesh to the true extrema, and the spin–orbit shift", "each face has one terminating atom for each of its outer atoms, and the search favoured arrangements that keep that layer on it under the contact"], "electron_barrier_eV": 3.17, "hole_barrier_eV": 2.13, "hse06_band_gap_eV": 5.3, "interface_energy_J_per_m2": 2.02, "interface_energy_with_no_reservoir_J_per_m2": 2.02, "values_are": "means over the cells", "cells_without_a_result": 0, "barrier_standard_error_eV": 0.17, "barrier_standard_error_is": "from the 0.17 eV by which such a contact's cells usually scatter", "chemical_potentials_against_the_elements_eV": {"C": 0.0, "Mo": 0.0}, "cells": [{"contact_face": "(110)", "contact_strains_percent": [-0.1, -2.1], "area_angstrom2": 54.9, "formula": "C180Mo48N20", "electron_barrier_eV": 3.17, "hole_barrier_eV": 2.13, "interface_energy_J_per_m2": 2.02, "k_mesh": [6, 2, 1], "largest_force_eV_per_angstrom": 0.293, "relaxation_settled": true, "thickest_mixed_layer_angstrom": 0.0, "contact_atoms": 48, "contact_atoms_over_3.6_angstrom_from_the_semiconductors": 32, "structure_from_the_learned_potential": {"lattice_angstrom": [[0.0, 4.361, 0.0], [-12.589, 0.0, 0.0], [5.027, -0.919, 33.959]], "species": ["Mo", "Mo", "Mo", "Mo", "Mo", "Mo", "Mo", "Mo", "Mo", "Mo", "Mo", "Mo", "Mo", "Mo", "Mo", "Mo", "N", "N", "N", "N", "N", "N", "N", "N", "N", "N", "C", "C", "C", "C", "C", "C", "C", "C", "C", "C", "C", "C", "C", "C", "C", "C", "C", "C", "C", "C", "C", "C", "C", "C", "C", "C", "C", "C", "C", "C", "C", "C", "C", "C", "C", "C", "C", "C", "C", "C", "C", "C", "C", "C", "C", "C", "C", "C", "C", "C", "C", "C", "C", "C", "C", "C", "C", "C", "C", "C", "C", "C", "C", "C", "C", "C", "C", "C", "C", "C", "C", "C", "C", "C", "C", "C", "C", "C", "C", "C", "C", "C", "C", "C", "C", "C", "C", "C", "C", "C", "C", "C", "C", "C", "C", "C", "C", "C", "C", "C", "C", "C", "C", "C", "C", "C", "C", "C", "C", "C", "C", "C", "C", "C", "C", "C", "C", "C", "C", "C", "C", "C", "C", "C", "C", "C", "C", "C", "C", "C", "C", "C", "C", "C", "C", "C", "C", "C", "C", "C", "C", "C", "C", "C", "C", "C", "C", "C", "C", "C", "C", "C", "C", "C", "C", "C", "C", "C", "C", "C", "C", "C", "C", "C", "C", "C", "C", "C", "C", "C", "C", "C", "C", "C", "C", "C", "C", "C", "C", "C", "N", "N", "N", "N", "N", "N", "N", "N", "N", "N", "Mo", "Mo", "Mo", "Mo", "Mo", "Mo", "Mo", "Mo", "Mo", "Mo", "Mo", "Mo", "Mo", "Mo", "Mo", "Mo", "Mo", "Mo", "Mo", "Mo", "Mo", "Mo", "Mo", "Mo", "Mo", "Mo", "Mo", "Mo", "Mo", "Mo", "Mo", "Mo"], "cartesian_positions_angstrom": [[-5.179, 2.346, -13.703], [-3.634, 0.165, -13.703], [-6.747, 0.168, -13.669], [-2.066, 2.349, -13.669], [-8.307, 2.357, -13.592], [-0.504, 0.177, -13.589], [-9.933, 0.172, -13.455], [-11.466, 2.353, -13.453], [-5.135, 0.022, -11.354], [-3.679, 2.202, -11.353], [-6.564, 2.206, -11.331], [-2.249, 0.025, -11.332], [-0.784, 2.202, -11.269], [-8.033, 0.021, -11.27], [-9.48, 2.204, -11.239], [-11.924, 0.023, -11.236], [-3.716, 0.697, -10.043], [-5.097, 2.881, -10.038], [-2.317, 2.884, -10.008], [-6.496, 0.702, -10.009], [-7.876, 2.887, -9.962], [-0.938, 0.709, -9.961], [-9.326, 0.73, -9.774], [-12.078, 2.909, -9.773], [-10.697, 2.816, -9.738], [-10.708, 0.636, -9.733], [-3.753, 0.711, -8.593], [-5.068, 2.891, -8.583], [-2.463, 2.893, -8.562], [-6.356, 0.71, -8.562], [-7.66, 2.901, -8.524], [-1.165, 0.717, -8.525], [-8.892, 0.741, -8.384], [-12.514, 2.924, -8.385], [-10.185, 2.894, -8.336], [-11.225, 0.716, -8.334], [-3.769, 3.621, -8.069], [-5.046, 1.435, -8.066], [-2.479, 1.438, -8.048], [-6.347, 3.618, -8.04], [-7.6, 1.448, -7.994], [-1.219, 3.627, -7.994], [-8.882, 3.626, -7.935], [-12.533, 1.45, -7.938], [-11.332, 3.646, -7.771], [-10.074, 1.465, -7.768], [-5.034, 1.441, -6.498], [-3.778, 3.628, -6.5], [-2.499, 1.437, -6.484], [-6.313, 3.615, -6.476], [-7.56, 1.447, -6.436], [-1.246, 3.626, -6.436], [-8.832, 3.628, -6.386], [-12.568, 1.449, -6.386], [-10.063, 1.46, -6.297], [-11.332, 3.643, -6.303], [-5.047, 4.35, -5.978], [-3.766, 2.174, -5.981], [-6.292, 2.166, -5.953], [-2.514, 4.348, -5.956], [-7.556, -0.008, -5.924], [-1.257, 2.171, -5.923], [-0.007, 0.001, -5.862], [-8.799, 2.182, -5.859], [-10.071, -0.004, -5.822], [-11.326, 2.181, -5.827], [-5.027, -0.005, -4.405], [-6.287, 2.176, -4.391], [-3.778, 2.17, -4.404], [-7.545, -0.003, -4.372], [-2.518, 4.354, -4.392], [-1.26, 2.177, -4.372], [-0.003, -0.002, -4.341], [-8.799, 2.182, -4.339], [-10.055, -0.007, -4.317], [-11.335, 2.173, -4.318], [-3.771, 0.716, -3.878], [-5.034, 2.902, -3.88], [-1.259, 0.723, -3.858], [-2.519, 2.899, -3.875], [-11.325, 0.72, -3.826], [-0.006, 2.904, -3.836], [-8.799, 0.728, -3.836], [-10.065, 2.902, -3.826], [-6.286, 0.72, -3.874], [-7.543, 2.904, -3.854], [-3.777, 0.727, -2.313], [-5.036, 2.907, -2.313], [-1.259, 0.727, -2.313], [-2.518, 2.907, -2.313], [-11.33, 0.727, -2.313], [0.0, 2.907, -2.313], [-8.812, 0.727, -2.313], [-10.071, 2.907, -2.313], [-6.294, 0.727, -2.313], [-7.553, 2.907, -2.313], [-2.518, 1.454, -1.799], [-3.777, 3.634, -1.799], [0.0, 1.454, -1.799], [-1.259, 3.634, -1.799], [-10.071, 1.454, -1.799], [-11.33, 3.634, -1.799], [-7.553, 1.454, -1.799], [-8.812, 3.634, -1.799], [-5.036, 1.454, -1.799], [-6.294, 3.634, -1.799], [-2.518, 1.454, -0.257], [-3.777, 3.634, -0.257], [0.0, 1.454, -0.257], [-1.259, 3.634, -0.257], [-10.071, 1.454, -0.257], [-11.33, 3.634, -0.257], [-7.553, 1.454, -0.257], [-8.812, 3.634, -0.257], [-5.036, 1.454, -0.257], [-6.294, 3.634, -0.257], [-1.259, 2.18, 0.257], [-2.518, 4.361, 0.257], [-11.33, 2.18, 0.257], [0.0, 4.361, 0.257], [-8.812, 2.18, 0.257], [-10.071, 4.361, 0.257], [-6.294, 2.18, 0.257], [-7.553, 4.361, 0.257], [-3.777, 2.18, 0.257], [-5.036, 4.361, 0.257], [-1.259, 2.18, 1.799], [-2.518, 4.361, 1.799], [-11.33, 2.18, 1.799], [0.0, 4.361, 1.799], [-8.812, 2.18, 1.799], [-10.071, 4.361, 1.799], [-6.294, 2.18, 1.799], [-7.553, 4.361, 1.799], [-3.777, 2.18, 1.799], [-5.036, 4.361, 1.799], [0.0, 2.907, 2.313], [-1.259, 0.727, 2.313], [-10.071, 2.907, 2.313], [-11.33, 0.727, 2.313], [-7.553, 2.907, 2.313], [-8.812, 0.727, 2.313], [-5.036, 2.907, 2.313], [-6.294, 0.727, 2.313], [-2.518, 2.907, 2.313], [-3.777, 0.727, 2.313], [0.004, 2.92, 3.869], [-1.251, 0.734, 3.86], [-10.074, 2.917, 3.863], [-11.332, 0.74, 3.869], [-7.551, 2.911, 3.841], [-8.817, 0.73, 3.851], [-5.03, 2.905, 3.839], [-6.295, 0.725, 3.841], [-2.509, 2.908, 3.849], [-3.77, 0.722, 3.844], [-6.291, 3.627, 4.354], [-5.031, 1.446, 4.345], [-3.763, 3.63, 4.356], [-8.819, 3.637, 4.36], [-7.563, 1.458, 4.348], [-2.504, 1.454, 4.363], [-11.331, 3.65, 4.393], [-10.076, 1.463, 4.382], [-1.251, 3.643, 4.381], [-12.586, 1.47, 4.391], [-6.29, 3.603, 5.877], [-3.767, 3.622, 5.879], [-5.03, 1.421, 5.866], [-7.556, 1.444, 5.873], [-8.815, 3.636, 5.896], [-2.507, 1.455, 5.9], [-10.069, 1.471, 5.942], [-1.255, 3.649, 5.939], [-11.328, 3.662, 5.959], [-12.586, 1.479, 5.957], [-7.556, 4.35, 6.364], [-3.77, 2.167, 6.361], [-6.292, 2.128, 6.375], [-5.027, 4.312, 6.375], [-2.518, 4.37, 6.426], [-8.804, 2.191, 6.427], [-1.263, 2.204, 6.467], [-10.059, 0.023, 6.461], [-11.325, 2.214, 6.48], [-0.002, 0.032, 6.482], [-7.546, 4.332, 7.858], [-3.786, 2.143, 7.857], [-6.298, 2.08, 7.9], [-5.032, 4.259, 7.898], [-2.543, 0.019, 7.982], [-8.783, 2.204, 7.983], [-1.283, 2.231, 8.033], [-10.046, 0.046, 8.028], [-11.318, 2.237, 8.046], [-0.006, 0.059, 8.048], [-5.044, 2.718, 8.388], [-6.283, 0.54, 8.385], [-3.824, 0.727, 8.402], [-7.502, 2.915, 8.395], [-8.744, 0.766, 8.501], [-2.592, 2.942, 8.504], [-10.025, 2.964, 8.554], [-1.303, 0.785, 8.554], [-0.014, 2.975, 8.578], [-11.309, 0.795, 8.58], [-4.111, 1.016, 9.802], [-7.216, 3.195, 9.798], [-5.027, 2.156, 9.84], [-6.298, 4.336, 9.832], [-8.54, 0.885, 9.95], [-2.789, 3.066, 9.952], [-9.913, 3.031, 10.001], [-1.414, 0.85, 10.002], [-0.054, 3.03, 10.033], [-11.271, 0.85, 10.033], [-6.787, 1.592, 11.033], [-4.541, 3.772, 11.037], [-8.448, 3.769, 11.296], [-2.879, 1.587, 11.299], [-9.823, 1.557, 11.338], [-1.503, 3.735, 11.338], [-11.248, 3.729, 11.355], [-0.078, 1.548, 11.355], [-4.882, 1.469, 13.388], [-6.448, 3.65, 13.388], [-3.316, 3.645, 13.527], [-8.014, 1.466, 13.527], [-9.631, 3.628, 13.692], [-1.699, 1.447, 13.692], [-11.181, 1.439, 13.727], [-0.15, 3.619, 13.727], [-9.571, 1.44, 15.879], [-11.161, 3.617, 15.89], [-0.176, 1.436, 15.889], [-1.766, 3.62, 15.878], [-3.343, 1.447, 15.817], [-4.897, 3.63, 15.75], [-6.44, 1.45, 15.749], [-7.994, 3.628, 15.817], [-11.165, 1.439, 18.078], [-0.177, 3.619, 18.078], [-1.77, 1.44, 18.093], [-3.35, 3.626, 18.115], [-4.898, 1.444, 18.14], [-6.445, 3.624, 18.141], [-7.992, 1.445, 18.115], [-9.571, 3.621, 18.094]]}, "structure_relaxed_in_r2scan": {"lattice_angstrom": [[0.0, 4.361, 0.0], [-12.589, 0.0, 0.0], [5.035, -0.956, 34.008]], "species": ["Mo", "Mo", "Mo", "Mo", "Mo", "Mo", "Mo", "Mo", "Mo", "Mo", "Mo", "Mo", "Mo", "Mo", "Mo", "Mo", "N", "N", "N", "N", "N", "N", "N", "N", "N", "N", "C", "C", "C", "C", "C", "C", "C", "C", "C", "C", "C", "C", "C", "C", "C", "C", "C", "C", "C", "C", "C", "C", "C", "C", "C", "C", "C", "C", "C", "C", "C", "C", "C", "C", "C", "C", "C", "C", "C", "C", "C", "C", "C", "C", "C", "C", "C", "C", "C", "C", "C", "C", "C", "C", "C", "C", "C", "C", "C", "C", "C", "C", "C", "C", "C", "C", "C", "C", "C", "C", "C", "C", "C", "C", "C", "C", "C", "C", "C", "C", "C", "C", "C", "C", "C", "C", "C", "C", "C", "C", "C", "C", "C", "C", "C", "C", "C", "C", "C", "C", "C", "C", "C", "C", "C", "C", "C", "C", "C", "C", "C", "C", "C", "C", "C", "C", "C", "C", "C", "C", "C", "C", "C", "C", "C", "C", "C", "C", "C", "C", "C", "C", "C", "C", "C", "C", "C", "C", "C", "C", "C", "C", "C", "C", "C", "C", "C", "C", "C", "C", "C", "C", "C", "C", "C", "C", "C", "C", "C", "C", "C", "C", "C", "C", "C", "C", "C", "C", "C", "C", "C", "C", "C", "C", "C", "C", "C", "C", "C", "C", "N", "N", "N", "N", "N", "N", "N", "N", "N", "N", "Mo", "Mo", "Mo", "Mo", "Mo", "Mo", "Mo", "Mo", "Mo", "Mo", "Mo", "Mo", "Mo", "Mo", "Mo", "Mo", "Mo", "Mo", "Mo", "Mo", "Mo", "Mo", "Mo", "Mo", "Mo", "Mo", "Mo", "Mo", "Mo", "Mo", "Mo", "Mo"], "cartesian_positions_angstrom": [[-5.19, 2.339, -13.704], [-3.622, 0.159, -13.704], [-6.744, 0.168, -13.68], [-2.068, 2.349, -13.68], [-8.338, 2.363, -13.639], [-0.474, 0.182, -13.639], [-9.918, 0.173, -13.519], [-11.482, 2.354, -13.519], [-5.145, 0.041, -11.372], [-3.666, 2.221, -11.372], [-6.585, 2.226, -11.346], [-2.227, 0.046, -11.346], [-0.76, 2.213, -11.305], [-8.052, 0.032, -11.304], [-9.496, 2.214, -11.247], [-11.905, 0.033, -11.247], [-3.712, 0.705, -10.052], [-5.099, 2.886, -10.052], [-2.298, 2.893, -10.02], [-6.514, 0.713, -10.02], [-7.891, 2.899, -9.975], [-0.921, 0.719, -9.975], [-9.35, 0.753, -9.778], [-12.05, 2.933, -9.778], [-10.663, 2.847, -9.726], [-10.737, 0.667, -9.726], [-3.751, 0.711, -8.611], [-5.062, 2.894, -8.611], [-2.449, 2.896, -8.585], [-6.362, 0.717, -8.584], [-7.663, 2.904, -8.543], [-1.149, 0.724, -8.543], [-8.9, 0.745, -8.394], [-12.501, 2.926, -8.394], [-10.174, 2.902, -8.341], [-11.227, 0.722, -8.341], [-3.761, 3.62, -8.082], [-5.05, 1.441, -8.083], [-2.471, 1.442, -8.064], [-6.342, 3.625, -8.062], [-7.606, 1.454, -8.006], [-1.207, 3.634, -8.007], [-8.875, 3.634, -7.942], [-12.526, 1.454, -7.942], [-11.326, 3.65, -7.775], [-10.075, 1.469, -7.774], [-5.045, 1.442, -6.508], [-3.77, 3.618, -6.507], [-2.499, 1.45, -6.491], [-6.308, 3.63, -6.488], [-7.563, 1.453, -6.444], [-1.25, 3.637, -6.445], [-8.829, 3.628, -6.394], [-12.572, 1.448, -6.394], [-10.069, 1.465, -6.304], [-11.331, 3.645, -6.305], [-5.033, 4.35, -5.983], [-3.776, 2.165, -5.983], [-6.297, 2.179, -5.961], [-2.52, 4.359, -5.962], [-7.558, -0.003, -5.929], [-1.252, 2.181, -5.93], [-0.008, 0.002, -5.866], [-8.803, 2.183, -5.866], [-10.067, 0.003, -5.83], [-11.334, 2.183, -5.83], [-5.036, -0.007, -4.408], [-6.29, 2.179, -4.395], [-3.776, 2.175, -4.408], [-7.545, 0.001, -4.376], [-2.524, 4.359, -4.396], [-1.266, 2.179, -4.376], [-0.014, 0.002, -4.344], [-8.798, 2.184, -4.344], [-10.063, -0.0, -4.324], [-11.336, 2.179, -4.324], [-3.781, 0.723, -3.882], [-5.032, 2.902, -3.882], [-1.269, 0.727, -3.855], [-2.523, 2.906, -3.874], [-11.334, 0.725, -3.829], [-0.009, 2.907, -3.84], [-8.802, 0.728, -3.84], [-10.067, 2.906, -3.829], [-6.287, 0.726, -3.873], [-7.543, 2.909, -3.855], [-3.777, 0.727, -2.313], [-5.036, 2.907, -2.313], [-1.259, 0.727, -2.313], [-2.518, 2.907, -2.313], [-11.33, 0.727, -2.313], [0.0, 2.907, -2.313], [-8.812, 0.727, -2.313], [-10.071, 2.907, -2.313], [-6.294, 0.727, -2.313], [-7.553, 2.907, -2.313], [-2.518, 1.454, -1.799], [-3.777, 3.634, -1.799], [0.0, 1.454, -1.799], [-1.259, 3.634, -1.799], [-10.071, 1.454, -1.799], [-11.33, 3.634, -1.799], [-7.553, 1.454, -1.799], [-8.812, 3.634, -1.799], [-5.036, 1.454, -1.799], [-6.294, 3.634, -1.799], [-2.518, 1.454, -0.257], [-3.777, 3.634, -0.257], [0.0, 1.454, -0.257], [-1.259, 3.634, -0.257], [-10.071, 1.454, -0.257], [-11.33, 3.634, -0.257], [-7.553, 1.454, -0.257], [-8.812, 3.634, -0.257], [-5.036, 1.454, -0.257], [-6.294, 3.634, -0.257], [-1.259, 2.18, 0.257], [-2.518, 4.361, 0.257], [-11.33, 2.18, 0.257], [0.0, 4.361, 0.257], [-8.812, 2.18, 0.257], [-10.071, 4.361, 0.257], [-6.294, 2.18, 0.257], [-7.553, 4.361, 0.257], [-3.777, 2.18, 0.257], [-5.036, 4.361, 0.257], [-1.259, 2.18, 1.799], [-2.518, 4.361, 1.799], [-11.33, 2.18, 1.799], [0.0, 4.361, 1.799], [-8.812, 2.18, 1.799], [-10.071, 4.361, 1.799], [-6.294, 2.18, 1.799], [-7.553, 4.361, 1.799], [-3.777, 2.18, 1.799], [-5.036, 4.361, 1.799], [0.0, 2.907, 2.313], [-1.259, 0.727, 2.313], [-10.071, 2.907, 2.313], [-11.33, 0.727, 2.313], [-7.553, 2.907, 2.313], [-8.812, 0.727, 2.313], [-5.036, 2.907, 2.313], [-6.294, 0.727, 2.313], [-2.518, 2.907, 2.313], [-3.777, 0.727, 2.313], [0.001, 2.915, 3.873], [-1.25, 0.731, 3.864], [-10.079, 2.911, 3.864], [-11.332, 0.732, 3.873], [-7.559, 2.905, 3.843], [-8.822, 0.728, 3.853], [-5.031, 2.9, 3.84], [-6.299, 0.718, 3.841], [-2.51, 2.908, 3.853], [-3.769, 0.722, 3.843], [-6.294, 3.619, 4.349], [-5.034, 1.439, 4.344], [-3.767, 3.631, 4.354], [-8.825, 3.635, 4.364], [-7.563, 1.452, 4.35], [-2.505, 1.454, 4.364], [-11.334, 3.644, 4.399], [-10.077, 1.461, 4.388], [-1.253, 3.642, 4.386], [-12.585, 1.464, 4.396], [-6.295, 3.606, 5.872], [-3.769, 3.623, 5.878], [-5.034, 1.425, 5.867], [-7.56, 1.443, 5.874], [-8.82, 3.636, 5.903], [-2.51, 1.456, 5.903], [-10.071, 1.47, 5.947], [-1.259, 3.65, 5.947], [-11.329, 3.656, 5.967], [-12.591, 1.475, 5.964], [-7.56, 4.352, 6.368], [-3.771, 2.169, 6.368], [-6.299, 2.133, 6.373], [-5.03, 4.314, 6.376], [-2.521, 4.371, 6.434], [-8.807, 2.19, 6.434], [-1.267, 2.203, 6.472], [-10.062, 0.022, 6.471], [-11.329, 2.207, 6.487], [-0.004, 0.028, 6.489], [-7.543, 4.33, 7.864], [-3.788, 2.148, 7.864], [-6.298, 2.089, 7.897], [-5.031, 4.268, 7.899], [-2.549, 0.022, 7.993], [-8.779, 2.202, 7.993], [-1.289, 2.227, 8.043], [-10.041, 0.041, 8.042], [-11.32, 2.233, 8.06], [-0.01, 0.054, 8.062], [-5.044, 2.732, 8.395], [-6.285, 0.553, 8.393], [-3.829, 0.731, 8.406], [-7.5, 2.913, 8.405], [-8.74, 0.763, 8.518], [-2.593, 2.945, 8.518], [-10.021, 2.96, 8.571], [-1.308, 0.783, 8.57], [-0.018, 2.971, 8.591], [-11.309, 0.79, 8.591], [-4.136, 1.009, 9.796], [-7.194, 3.19, 9.796], [-5.028, 2.166, 9.818], [-6.302, 4.347, 9.817], [-8.524, 0.885, 9.95], [-2.807, 3.066, 9.95], [-9.9, 3.029, 10.006], [-1.43, 0.849, 10.006], [-0.064, 3.026, 10.032], [-11.265, 0.845, 10.032], [-6.736, 1.584, 11.078], [-4.594, 3.765, 11.078], [-8.415, 3.767, 11.314], [-2.915, 1.587, 11.314], [-9.801, 1.547, 11.335], [-1.529, 3.728, 11.335], [-11.25, 3.715, 11.364], [-0.08, 1.534, 11.364], [-4.896, 1.463, 13.404], [-6.434, 3.643, 13.404], [-3.302, 3.652, 13.544], [-8.028, 1.471, 13.544], [-9.618, 3.632, 13.681], [-1.712, 1.452, 13.681], [-11.185, 1.448, 13.707], [-0.145, 3.628, 13.707], [-9.582, 1.428, 15.896], [-11.159, 3.604, 15.908], [-0.171, 1.423, 15.908], [-1.748, 3.609, 15.896], [-3.336, 1.438, 15.838], [-4.891, 3.617, 15.784], [-6.439, 1.436, 15.784], [-7.994, 3.618, 15.838], [-11.147, 1.416, 18.093], [-0.183, 3.596, 18.093], [-1.745, 1.42, 18.103], [-3.353, 3.609, 18.106], [-4.884, 1.428, 18.13], [-6.447, 3.608, 18.131], [-7.977, 1.429, 18.107], [-9.585, 3.6, 18.103]]}}], "run_times": ["structure search with the learned potential PET-MAD, 5 runs (134 to 248 atoms): 942 to 2,194 s each on 16 vCPUs (AMD EPYC, Intel Xeon).", "r²SCAN relaxation in our DFT code (248 atoms): 821 s on 16 vCPUs (AMD EPYC).", "r²SCAN single point in our DFT code (248 atoms): 550 s on 16 vCPUs (AMD EPYC)."]}